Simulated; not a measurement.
{"formula": "Sc5ZnIn3", "space_group": "P6_3/mcm", "property": "relaxed structure and formation energy", "method": {"name": "r²SCAN", "program": "dft", "known_error": "On alloys and other crystals with few anions or none in our tests, it missed measured formation enthalpies by 0.05 eV per atom and volumes by 1.5% on average. Its competing phases and elements may have used any of our builds. Put on one zero, their energies agreed within 0.13 meV per atom in nine of ten, but about one magnetic run in fifty ended in another state."}, "notes": ["A learned potential took the relaxation's first steps, and DFT finished it. No distortion of lower symmetry was looked for, except any that an order of spins or orbitals brings, so the crystal may be unstable against one.", "The hull is built from a list of measured and predicted phases of these elements, in the same method. Most of those were relaxed by a learned potential and then loosely by DFT, which in a few left the potential's cell as it was.", "In our tests the cohesive energies of 22 transition metals missed by 0.4 eV per atom on average, and a compound carries its elements' errors in proportion.", "The states at the Fermi level are averaged over about 0.1 eV.", "A label such as Sc1 counts that element's sites, in the structure's order.", "The formation energy is relative to hcp Sc (ferromagnetic in r²SCAN, unlike the real metal; the moments lower that metal by about 40 meV per Sc atom), hcp Zn and tetragonal In.", "Our list of phases has no other structure of this formula, so none was compared."], "structure": {"cell": {"a": 8.628, "c": 6.219}, "sites": [["Sc", "4d", "1/3", "2/3", 0], ["Sc", "6g", 0.2735, 0, 0.25], ["Zn", "2b", 0, 0, 0], ["In", "6g", 0.6196, 0, 0.25]], "relaxed_in": "r²SCAN", "before_relaxation": {"source": "a guess, made by putting other elements into another crystal's structure, and relaxing or resizing it with learned potentials", "space_group": "P6_3/mcm", "cell": {"a": 8.697, "c": 6.132}, "sites": [["Sc", "4d", "1/3", "2/3", 0], ["Sc", "6g", 0.2714, 0, 0.25], ["Zn", "2b", 0, 0, 0], ["In", "6g", 0.6196, 0, 0.25]]}}, "values": {"formation_energy_eV_per_atom": -0.488, "energy_above_hull_meV_per_atom": 9, "cohesive_energy_eV_per_atom": 3.69, "band_gap_eV": 0.0, "states_at_fermi_level_per_eV_per_atom": 0.78, "unenhanced_sommerfeld_coefficient_mJ_per_K2_per_mol_of_atoms": 1.83, "density_g_per_cm3": 5.26, "volume_Å3_per_atom": 22.27, "magnetic_order": "none", "dimensions_of_bonding": 3, "is_polar": false, "nearest_neighbours_Å": {"Sc–Zn": 2.83, "Sc–In": 2.93, "Sc–Sc": 3.11}, "neighbours": {"Sc1": "8 Sc (2 at 3.11 and 6 at 3.53 Å) and 6 In at 3.11 Å", "Sc2": "2 Zn at 2.83 Å, 5 In (2 at 2.93, 1 at 2.99 and 2 at 3.24 Å) and 4 Sc at 3.53 Å", "Zn": "6 Sc at 2.83 Å and 2 Zn at 3.11 Å", "In": "9 Sc at 2.93 to 3.24 Å"}, "shortest_distances_of_other_pairs_Å": {"Zn–In": 3.63, "In–In": 3.73}, "lowest_mixture_of_other_formulas": [{"formula": "ScIn", "space_group": "P4/mmm", "share_of_atoms": 0.333, "formation_energy_eV_per_atom": -0.556, "structure_is_from": "the Materials Project"}, {"formula": "Sc2In", "space_group": "P6_3/mmc", "share_of_atoms": 0.333, "formation_energy_eV_per_atom": -0.477, "structure_is_from": "the Materials Project"}, {"formula": "Sc3Zn2In", "space_group": "P4/mmm", "share_of_atoms": 0.333, "formation_energy_eV_per_atom": -0.457, "structure_is_from": "Alexandria"}], "energy_above_that_mixture_meV_per_atom": 9}, "notes_on_the_results": {"notes": ["The relaxed crystal is itself among the listed phases, one built by analogy with a form of Sc₅MgIn₃.", "No lower state came from starting with parallel or opposed spins. The first, coarse run had moments, which died in the relaxation."]}, "run_times": {"relaxation_and_ground_state": ["The learned potential PET-MAD, first guess at the structure, which DFT may not use (18 atoms): 12 s on 4 vCPUs (AMD EPYC).", "r²SCAN single point, 2 runs (18 atoms): 11 s (175 k-points, light settings) and 33 s (36 k-points, spin-polarised) on 4 vCPUs (AMD EPYC).", "r²SCAN single point, 9 runs (18 atoms): from 9 s to 28 s (both of those: 175 k-points, spin-polarised, light settings) on 16 vCPUs (AMD EPYC), summing to 2.7 min.", "r²SCAN relaxation, 2 runs (18 atoms, 150 k-points, spin-polarised, 5 steps): 42 to 45 s each on 16 vCPUs (AMD EPYC).", "r²SCAN single point with band energies (18 atoms, 175 k-points, bands at 78 k-points): 20 s on 16 vCPUs (AMD EPYC).", "Together these used 75 vCPU-minutes."]}}